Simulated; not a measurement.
{"formula": "NaAsF6", "space_group": "R-3", "property": "Seebeck coefficient against doping and temperature", "of": {"carriers": "holes"}, "method": {"name": "Boltzmann equation at a constant relaxation time, on r²SCAN's bands with spin–orbit coupling", "program": "The DFT code and BoltzTraP2 26.3.1", "known_error": "In our only tests with gaps over 1 eV in r²SCAN, on three oxides and TiCoSb, whose gaps reach 2.2 eV, it fell short of all 14 measured coefficients, typically by a third."}, "notes": ["BoltzTraP2 interpolated the bands from 88 k-points that symmetry leaves distinct, and misses further points near the edges by about 1 meV.", "Each mass is that of one parabolic band with as many holes and the same conductivity or Seebeck coefficient.", "The values without an axis are for grains of all orientations side by side.", "While one sign of carrier conducts, the coefficient depends on how the relaxation time changes with energy, and not on its length. The second set of values has scattering in proportion to the density of states, which in doped crystals missed measurements by more, nearly always falling short, and sometimes had the wrong sign.", "Doping only moves the Fermi level in the static crystal's bands, which is crude at 10²¹ per cm³. Phonon drag and polarons are left out, and whether the crystal can be so doped or so heated isn't calculated.", "The remaining notes are on the crystal's structure and ground state.", "The gap of a halide in r²SCAN is typically 25 to 35% too narrow, by our tests."], "caution": "Some of these results are doubtful; see the notes after them.", "values": {"net_doping_per_cm3": [1e+18, 1e+19, 1e+20, 1e+21], "seebeck_coefficient_microvolt_per_K": {"300 K": [934, 736, 537, 340], "600 K": [983, 785, 586, 388], "900 K": [987, 790, 592, 393]}, "seebeck_coefficient_with_scattering_by_density_of_states_microvolt_per_K": {"300 K": [980, 782, 584, 391], "600 K": [1066, 868, 670, 471], "900 K": [1049, 851, 653, 453]}, "seebeck_coefficient_by_axis_microvolt_per_K": {"a": {"300 K": [947, 749, 550, 354], "600 K": [996, 798, 599, 401], "900 K": [996, 798, 600, 401]}, "c": {"300 K": [900, 702, 503, 304], "600 K": [928, 730, 531, 332], "900 K": [938, 742, 544, 345]}}, "conductivity_over_relaxation_time_1e18_per_ohm_m_s": {"300 K": [0.0003, 0.003, 0.03, 0.29], "600 K": [0.00023, 0.0023, 0.023, 0.23], "900 K": [0.0002, 0.002, 0.02, 0.2]}, "conductivity_over_relaxation_time_by_axis_1e18_per_ohm_m_s": {"a": {"300 K": [0.00032, 0.0032, 0.032, 0.32], "600 K": [0.00028, 0.0028, 0.028, 0.28], "900 K": [0.00026, 0.0026, 0.026, 0.26]}, "c": {"300 K": [0.00025, 0.0025, 0.025, 0.25], "600 K": [0.00013, 0.0013, 0.013, 0.13], "900 K": [9.2e-05, 0.00092, 0.0092, 0.09]}}, "fermi_level_below_the_valence_band_top_eV": {"300 K": [-0.24, -0.18, -0.12, -0.06], "600 K": [-0.51, -0.39, -0.27, -0.15], "900 K": [-0.79, -0.61, -0.43, -0.25]}, "conductivity_mass_in_electron_masses": {"300 K": [94, 94, 94, 96], "600 K": [120, 120, 120, 120], "900 K": [140, 140, 140, 140]}, "seebeck_mass_in_electron_masses": {"300 K": [30, 30, 30, 30], "600 K": [22, 22, 22, 22], "900 K": [15, 15, 15, 15]}, "highest_power_factor_over_relaxation_time_1e10_W_per_m_K2_s": {"300 K": 3.4, "600 K": 3.4, "900 K": 3.1}, "doping_at_that_power_factor_per_cm3": {"300 K": 1e+21, "600 K": 1e+21, "900 K": 1e+21}, "seebeck_coefficient_at_that_power_factor_microvolt_per_K": {"300 K": 340, "600 K": 388, "900 K": 393}, "gap_of_these_bands_eV": 6.68}, "structure": {"cell": {"a": 5.154, "c": 14.157}, "sites": [["Na", "3a", 0, 0, 0], ["As", "3b", 0, 0, 0.5], ["F", "18f", 0.0112, 0.2806, 0.571]], "relaxed_in": "r²SCAN", "starting_structure": "a calculated one from the Materials Project"}, "ground_state": {"method": "r²SCAN", "program": "dft", "energy_above_hull_meV_per_atom": 0, "magnetic_order": "none"}, "notes_on_the_results": {"notes": ["The holes are so heavy that they may hop rather than move in bands, which the calculation assumes.", "The bands have a gap of 6.68 eV, against a gap of 6.68 eV without spin–orbit coupling.", "Within 0.3 eV of their top, the valence bands have maxima at the zone-boundary point k = (0, 0.5, 1) (3 valleys), at the zone-boundary point k = (0.5, 0, 0.5) (one valley, 0.04 eV lower) and at a point near k = (0.25, 0.35, 0.05) (2 valleys, 0.07 eV lower). Here k is in the reciprocal axes of the conventional cell. Valleys with a barrier of under 15 meV between them count as one.", "The highest power factor is sought among the dopings of 10¹⁷ to 10²¹ per cm³ that give the coefficient the carriers' own sign, and leave the Fermi level within 0.5 eV of the gap. At 300, 600 and 900 K it is still rising at one of those limits."]}, "run_times": {"this_property": ["r²SCAN+SOC single point with band energies, 2 runs (8 atoms, 98 k-points): 6 s (bands at 60 k-points) and 8 s (bands at 68 k-points) on 16 vCPUs (AMD EPYC).", "BoltzTraP2, band interpolation and Boltzmann transport (8 atoms, 10 bands, 88 irreducible k-points): 9 s on 4 vCPUs (AMD EPYC).", "BoltzTraP2, band interpolation and search for valleys (8 atoms, 10 bands, 88 irreducible k-points): 3 s on 4 vCPUs (AMD EPYC).", "Together these used 4.5 vCPU-minutes."]}}